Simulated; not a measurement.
{"material": "Ag(111) on TiO₂-ended BaTiO₃(001) (cubic perovskite structure)", "family": "metal films on oxides and halides", "design": {"metal": "Ag(111)", "substrate": "BaTiO3(001):TiO2"}, "interface": "Ag(111) on TiO₂-ended BaTiO₃(001) (cubic perovskite structure)", "metal_structure": "fcc", "model": "A clean film on a clean face, at 0 K. It is strained to a common cell with at least six of its atoms to a layer, and never to a smaller one or a multiple of that, even where the two lattices match, so it usually meets the face at many different sites. The work of adhesion is the work to part them, or twice the metal's surface energy if that is less. The contact angle follows from it by the Young–Dupré equation.", "method": "r²SCAN+rVV10 with PAW at 450 eV, in the DFT code. The learned potential PET-MAD searched for the face's reconstruction and the film's placing, and DFT relaxed the lowest that it found, with the ceramic's lower half held and the film's outer layers rigid. There is no dipole correction. Each material's crystal and surface energy, and an insulator's band edges, were calculated once beforehand, and aren't among this design's timed runs.", "check_against_measurements": {"summary": "The work of adhesion was compared with published wetting, mostly read at second hand (Harding 1970, Ogino 1973, Li 1992, Gladkikh 2015, and others). Nearly all is of liquid drops, whose works were divided by 0.78, the median ratio of the liquids' measured tensions to the calculated surface energies. On 46 pairs, changes were 0.73 J/m² off, against 0.84 for predicting none, but changes of substrate alone were no better than predicting none, and Fe, Co and Ni on silica came out about 1 J/m² too low. So the least change is supported only for a change of metal. A single contact angle, fitted to all pairs, does better, at 0.60. Pairs that reacted in the laboratory were left out, though some are allowed here, such as Ti on MgO. The angle was not scored, and the height and the barrier are unchecked. Three pairs that were found later, on Y₂O₃ and BaTiO₃, were missed by 0.4 to 0.6 J/m², and leave those figures nearly as they are. Only 16 of the listed crystals were compared, so the rest are unchecked, as are films of Sb, Bi and compounds.", "properties": {"work of adhesion": {"bar": "missed, with an error in a change of 0.73 J/m² where at most 0.45 was allowed, and 73% of signs right where 80% were needed", "least_change_taken_as_resolved": "0.8 J/m²"}}, "failed": {"a work of adhesion's change between two substrates": "an error in a change of 0.68 J/m², against a bar of 0.45 and 0.60 for predicting no change"}}, "known_limit": "The work to part is the strained film's, while the metal's surface energy is the unstrained one. The contact angle, the cap on the work of adhesion and any interface energy therefore mix the two, and may be biased where the strain changes the film's area by over 5%, as it does in this cell. The size of that bias wasn't calculated.", "warnings": ["A barrier below about 1 eV may be no barrier at all, since r²SCAN's Fermi level stops near its own conduction edge, which lies up to 0.8 eV below HSE06's.", "There is no Hubbard U, and no spin unless the metal is a magnet, so electrons that pass to the oxide's cations are poorly described."], "work_of_adhesion_J_per_m2": 0.9, "work_to_part_J_per_m2": 0.9, "work_to_part_before_sides_relax_J_per_m2": 0.97, "work_to_part_by_PET_MAD_J_per_m2": 0.48, "given_back_as_sides_relax_J_per_m2": {"film": 0.03, "ceramic": 0.05}, "contact_angle_degrees": 106, "metal_surface_energy_J_per_m2": 1.24, "ceramic_surface_energy_mean_of_both_faces_J_per_m2": 1.28, "first_layer_above_highest_ceramic_atom_angstrom": 2.53, "first_layer_to_nearest_ceramic_atom": {"Ag–Ba": {"least_angstrom": 4.45, "mean_angstrom": 4.82, "film_atoms": 12, "film_atoms_near_the_least": 6, "near_means_within_angstrom": 0.35}, "Ag–O": {"least_angstrom": 2.48, "mean_angstrom": 2.8, "film_atoms": 12, "film_atoms_near_the_least": 5, "near_means_within_angstrom": 0.35}, "Ag–Ti": {"least_angstrom": 2.91, "mean_angstrom": 3.14, "film_atoms": 12, "film_atoms_near_the_least": 9, "near_means_within_angstrom": 0.35}}, "in_the_top_angstrom_of_a_cell_of_the_bare_face": "2 O and 1 Ti", "area_angstrom2": 79.3, "film_principal_strains": [-0.0228, -0.0597], "angle_as_laid_between_film_shortest_in_plane_bond_and_face_shortest_repeat_degrees": 14.0, "k_mesh": [5, 2, 1], "electron_barrier_with_HSE06_edges_eV": 0.1, "ceramic_HSE06_gap_on_its_mesh_eV": 3.25, "barrier_range_over_the_middle_atoms_eV": 0.44, "barrier_definition": "The bulk's HSE06 conduction edge, lined up on the electrostatic potential at the slab's middle atoms, less the slab's r²SCAN+rVV10 Fermi level. The range is the span of those atoms' line-ups. That span is between single sites of a thin, relaxed slab, and isn't the mean's error. In 173 test designs the innermost atoms alone moved the mean by at most about 0.25 eV.", "bulk_HSE06_and_r2SCAN_edges_seconds_on_16_CPUs": 14, "structure_relaxed_by_PET_MAD": {"cell_angstrom": [[3.982, 3.982, 0.0], [-7.965, 11.947, 0.0], [0.0, 0.0, 30.967]], "elements": ["Ba", "Ba", "Ba", "Ba", "Ba", "O", "O", "O", "O", "O", "Ti", "Ti", "Ti", "Ti", "Ti", "O", "O", "O", "O", "O", "O", "O", "O", "O", "O", "Ba", "Ba", "Ba", "Ba", "Ba", "O", "O", "O", "O", "O", "Ti", "Ti", "Ti", "Ti", "Ti", "O", "O", "O", "O", "O", "O", "O", "O", "O", "O", "Ba", "Ba", "Ba", "Ba", "Ba", "O", "O", "O", "O", "O", "Ti", "Ti", "Ti", "Ti", "Ti", "O", "O", "O", "O", "O", "O", "O", "O", "O", "O", "Ag", "Ag", "Ag", "Ag", "Ag", "Ag", "Ag", "Ag", "Ag", "Ag", "Ag", "Ag", "Ag", "Ag", "Ag", "Ag", "Ag", "Ag", "Ag", "Ag", "Ag", "Ag", "Ag", "Ag", "Ag", "Ag", "Ag", "Ag", "Ag", "Ag", "Ag", "Ag", "Ag", "Ag", "Ag", "Ag", "Ag", "Ag", "Ag", "Ag", "Ag", "Ag", "Ag", "Ag", "Ag", "Ag", "Ag", "Ag"], "positions_angstrom": [[-3.976, 7.972, 5.522], [-3.976, 11.954, 5.522], [0.006, 0.007, 5.522], [0.006, 3.989, 5.522], [0.006, 7.972, 5.522], [-1.995, 9.952, 5.5], [-5.978, 9.952, 5.5], [1.987, 1.987, 5.5], [1.987, 5.97, 5.5], [-1.995, 5.97, 5.5], [-1.978, 9.97, 7.386], [-5.96, 9.97, 7.386], [2.004, 2.006, 7.386], [2.004, 5.988, 7.386], [-1.978, 5.988, 7.386], [-3.99, 9.952, 7.413], [-3.99, 13.934, 7.413], [-0.008, 1.987, 7.413], [-0.008, 5.969, 7.413], [-0.008, 9.952, 7.413], [-1.995, 7.957, 7.413], [-1.995, 11.939, 7.413], [-5.978, 11.939, 7.413], [1.987, 3.974, 7.413], [-1.995, 3.974, 7.413], [-3.982, 7.965, 9.457], [-3.982, 11.947, 9.457], [0.0, 0.0, 9.457], [0.0, 3.982, 9.457], [0.0, 7.965, 9.457], [-1.991, 9.956, 9.457], [-5.974, 9.956, 9.457], [1.991, 1.991, 9.457], [1.991, 5.974, 9.457], [-1.991, 5.974, 9.457], [-1.934, 9.892, 11.391], [-5.916, 9.892, 11.387], [2.047, 1.926, 11.389], [2.048, 5.911, 11.386], [-1.934, 5.909, 11.393], [-4.034, 9.988, 11.458], [-4.035, 13.97, 11.461], [-0.052, 2.023, 11.458], [-0.049, 6.005, 11.461], [-4.035, 6.006, 11.461], [-2.019, 8.024, 11.461], [-2.02, 12.005, 11.459], [-6.002, 12.004, 11.46], [1.963, 4.041, 11.46], [-2.017, 4.037, 11.462], [-3.97, 7.957, 13.506], [-3.967, 11.933, 13.506], [-7.958, 11.931, 13.498], [0.019, 3.972, 13.506], [0.013, 7.951, 13.503], [-2.025, 9.993, 13.501], [-5.994, 9.981, 13.494], [1.955, 2.023, 13.489], [1.978, 5.997, 13.509], [-2.016, 6.004, 13.482], [-1.915, 9.889, 15.367], [-5.916, 9.899, 15.357], [-5.914, 13.857, 15.352], [2.067, 5.913, 15.372], [-1.928, 5.899, 15.348], [-4.078, 10.044, 15.527], [-4.084, 13.986, 15.486], [-0.072, 2.066, 15.523], [-0.093, 6.035, 15.494], [-0.085, 10.017, 15.479], [-2.056, 8.06, 15.492], [-2.044, 12.056, 15.519], [-6.055, 12.031, 15.482], [1.951, 4.082, 15.524], [-2.048, 4.078, 15.482], [-0.21, 4.605, 18.098], [0.444, 1.929, 18.132], [-6.82, 11.228, 18.163], [-4.16, 10.538, 18.082], [-3.496, 7.886, 18.07], [-2.857, 5.243, 18.268], [1.788, 6.59, 18.351], [2.441, 3.922, 18.095], [-4.829, 13.218, 18.231], [-2.177, 12.522, 18.181], [-1.51, 9.888, 18.379], [-0.852, 7.249, 18.136], [0.268, 6.1, 20.677], [0.945, 3.455, 20.576], [-6.361, 12.752, 20.644], [-3.703, 12.076, 20.634], [-3.059, 9.427, 20.668], [-2.378, 6.786, 20.631], [-1.698, 4.125, 20.701], [2.941, 5.435, 20.666], [-4.368, 14.744, 20.64], [-5.697, 10.098, 20.597], [-1.041, 11.433, 20.687], [-0.379, 8.752, 20.712], [0.76, 7.619, 23.114], [1.424, 4.964, 23.114], [2.088, 2.309, 23.114], [-3.222, 13.592, 23.114], [-2.558, 10.937, 23.114], [-1.894, 8.282, 23.114], [-1.231, 5.628, 23.114], [-0.567, 2.973, 23.114], [0.097, 0.318, 23.114], [-5.213, 11.601, 23.114], [-4.549, 8.946, 23.114], [-3.886, 6.291, 23.114], [-0.124, 4.521, 25.466], [0.539, 1.866, 25.466], [-6.762, 11.159, 25.466], [-4.107, 10.495, 25.466], [-3.443, 7.84, 25.466], [-2.779, 5.185, 25.466], [1.867, 6.512, 25.466], [2.53, 3.858, 25.466], [-4.77, 13.15, 25.466], [-2.116, 12.486, 25.466], [-1.452, 9.831, 25.466], [-0.788, 7.176, 25.466]]}, "structure_relaxed_by_DFT": {"cell_angstrom": [[3.982, 3.982, 0.0], [-7.965, 11.947, 0.0], [0.0, 0.0, 30.967]], "elements": ["Ba", "Ba", "Ba", "Ba", "Ba", "O", "O", "O", "O", "O", "Ti", "Ti", "Ti", "Ti", "Ti", "O", "O", "O", "O", "O", "O", "O", "O", "O", "O", "Ba", "Ba", "Ba", "Ba", "Ba", "O", "O", "O", "O", "O", "Ti", "Ti", "Ti", "Ti", "Ti", "O", "O", "O", "O", "O", "O", "O", "O", "O", "O", "Ba", "Ba", "Ba", "Ba", "Ba", "O", "O", "O", "O", "O", "Ti", "Ti", "Ti", "Ti", "Ti", "O", "O", "O", "O", "O", "O", "O", "O", "O", "O", "Ag", "Ag", "Ag", "Ag", "Ag", "Ag", "Ag", "Ag", "Ag", "Ag", "Ag", "Ag", "Ag", "Ag", "Ag", "Ag", "Ag", "Ag", "Ag", "Ag", "Ag", "Ag", "Ag", "Ag", "Ag", "Ag", "Ag", "Ag", "Ag", "Ag", "Ag", "Ag", "Ag", "Ag", "Ag", "Ag", "Ag", "Ag", "Ag", "Ag", "Ag", "Ag", "Ag", "Ag", "Ag", "Ag", "Ag", "Ag"], "positions_angstrom": [[-3.976, 7.972, 5.522], [-3.976, 11.954, 5.522], [0.006, 0.007, 5.522], [0.006, 3.989, 5.522], [0.006, 7.972, 5.522], [-1.995, 9.952, 5.5], [-5.978, 9.952, 5.5], [1.987, 1.987, 5.5], [1.987, 5.97, 5.5], [-1.995, 5.97, 5.5], [-1.978, 9.97, 7.386], [-5.96, 9.97, 7.386], [2.004, 2.006, 7.386], [2.004, 5.988, 7.386], [-1.978, 5.988, 7.386], [-3.99, 9.952, 7.413], [-3.99, 13.934, 7.413], [-0.008, 1.987, 7.413], [-0.008, 5.969, 7.413], [-0.008, 9.952, 7.413], [-1.995, 7.957, 7.413], [-1.995, 11.939, 7.413], [-5.978, 11.939, 7.413], [1.987, 3.974, 7.413], [-1.995, 3.974, 7.413], [-3.982, 7.965, 9.457], [-3.982, 11.947, 9.457], [0.0, 0.0, 9.457], [0.0, 3.982, 9.457], [0.0, 7.965, 9.457], [-1.991, 9.956, 9.457], [-5.974, 9.956, 9.457], [1.991, 1.991, 9.457], [1.991, 5.974, 9.457], [-1.991, 5.974, 9.457], [-1.93, 9.899, 11.394], [-5.911, 9.897, 11.388], [2.051, 1.932, 11.389], [2.05, 5.917, 11.386], [-1.931, 5.915, 11.397], [-4.031, 9.983, 11.447], [-4.031, 13.965, 11.451], [-0.049, 2.017, 11.447], [-0.044, 5.999, 11.45], [-4.03, 6.0, 11.452], [-2.018, 8.014, 11.451], [-2.017, 11.996, 11.448], [-6.0, 11.995, 11.45], [1.964, 4.03, 11.447], [-2.016, 4.027, 11.452], [-3.964, 7.954, 13.501], [-3.96, 11.936, 13.498], [-7.956, 11.933, 13.489], [0.02, 3.97, 13.494], [0.014, 7.948, 13.496], [-2.029, 9.998, 13.473], [-5.996, 9.982, 13.465], [1.953, 2.024, 13.462], [1.971, 5.992, 13.481], [-2.018, 6.007, 13.456], [-1.905, 9.884, 15.357], [-5.905, 9.911, 15.34], [-5.906, 13.862, 15.338], [2.071, 5.913, 15.356], [-1.918, 5.888, 15.342], [-4.063, 10.042, 15.484], [-4.077, 13.97, 15.452], [-0.065, 2.051, 15.481], [-0.083, 6.01, 15.463], [-0.076, 10.003, 15.436], [-2.046, 8.051, 15.465], [-2.031, 12.055, 15.504], [-6.05, 12.017, 15.455], [1.965, 4.062, 15.49], [-2.036, 4.056, 15.438], [-0.214, 4.616, 17.971], [0.442, 1.935, 17.971], [-6.812, 11.229, 18.006], [-4.159, 10.531, 17.933], [-3.491, 7.886, 17.925], [-2.862, 5.248, 18.121], [1.791, 6.594, 18.202], [2.433, 3.93, 17.925], [-4.833, 13.233, 18.09], [-2.18, 12.518, 18.001], [-1.516, 9.892, 18.243], [-0.86, 7.247, 18.003], [0.275, 6.087, 20.498], [0.953, 3.442, 20.41], [-6.352, 12.737, 20.461], [-3.693, 12.061, 20.45], [-3.055, 9.412, 20.493], [-2.372, 6.775, 20.458], [-1.688, 4.11, 20.518], [2.952, 5.416, 20.47], [-4.357, 14.733, 20.46], [-5.691, 10.084, 20.41], [-1.031, 11.424, 20.504], [-0.369, 8.734, 20.526], [0.748, 7.614, 22.886], [1.412, 4.959, 22.886], [2.076, 2.304, 22.886], [-3.234, 13.587, 22.886], [-2.57, 10.932, 22.886], [-1.907, 8.277, 22.886], [-1.243, 5.622, 22.886], [-0.579, 2.968, 22.886], [0.084, 0.313, 22.886], [-5.226, 11.596, 22.886], [-4.562, 8.941, 22.886], [-3.898, 6.286, 22.886], [-0.137, 4.516, 25.239], [0.527, 1.861, 25.239], [-6.774, 11.154, 25.239], [-4.119, 10.49, 25.239], [-3.456, 7.835, 25.239], [-2.792, 5.18, 25.239], [1.854, 6.507, 25.239], [2.518, 3.852, 25.239], [-4.783, 13.145, 25.239], [-2.128, 12.481, 25.239], [-1.464, 9.826, 25.239], [-0.8, 7.171, 25.239]]}, "run_times": ["search of a film's placings with PET-MAD (123 atoms): 89 s on 16 vCPUs (Intel Xeon).", "r²SCAN+rVV10 relaxation of a slab, 5 runs (48 to 123 atoms): 48 to 414 s each on 16 vCPUs (AMD EPYC, Intel Xeon).", "r²SCAN+rVV10 levels of a slab (123 atoms): 123 s on 16 vCPUs (AMD EPYC)."]}